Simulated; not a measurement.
{"formula": "Fr3Sn2Br9", "space_group": "P-3m1", "property": "electric field gradients and quadrupole couplings", "method": {"name": "r²SCAN+rVV10", "program": "dft", "known_error": "These runs use's own PAW data, which differ from the ground state's."}, "notes": ["The gradients are for atoms at rest. Vzz is the tensor's principal value of largest size. A coupling is the size of eQVzz/h, for the isotope's tabulated quadrupole moment Q (Stone, IAEA, INDC(NDS)-0833, 2021). A site's number counts its element's sites in the structure's order.", "Spin–orbit coupling is left out, which can move the gradients at and beside Sn. In our tests it moved some heavy elements' by next to nothing, and Bi's in Bi₂Se₃ by over half.", "We haven't compared a gradient at Fr1 and Fr2 with measurement, so the known error doesn't cover it.", "The remaining notes are on the crystal's structure and ground state.", "Nearly all the compounds of Fr from which the hull is built are copies of like elements' compounds, so a missing competing phase is likelier than usual."], "caution": "The crystal's structure or ground state is in some doubt; see the notes after the results.", "values": {"sites": {"Fr1": {"Vzz_1e21_V_per_m2": -2.71, "asymmetry": 0.0}, "Fr2": {"Vzz_1e21_V_per_m2": 1.88, "asymmetry": 0.0}, "Sn": {"Vzz_1e21_V_per_m2": -3.36, "asymmetry": 0.0}, "Br1": {"Vzz_1e21_V_per_m2": 37.2, "asymmetry": 0.01, "Vzz_axis": "towards a neighbouring Sn", "isotope": "79Br", "quadrupole_coupling_size_MHz": 278, "highest_NQR_line_MHz": 139}, "Br2": {"Vzz_1e21_V_per_m2": 31.7, "asymmetry": 0.0, "Vzz_axis": "towards a neighbouring Sn", "isotope": "79Br", "quadrupole_coupling_size_MHz": 236, "highest_NQR_line_MHz": 118}}}, "structure": {"cell": {"a": 7.801, "c": 9.588}, "sites": [["Fr", "1a", 0, 0, 0], ["Fr", "2d", "1/3", "2/3", 0.3379], ["Sn", "2d", "1/3", "2/3", 0.8172], ["Br", "3e", 0.5, 0, 0], ["Br", "6i", 0.1688, 0.8312, 0.6677]], "relaxed_in": "r²SCAN+rVV10", "starting_structure": "a guess, made by putting other elements into another crystal's structure, with its cell estimated from like compounds, by learned potentials and a fit to DFT's volumes"}, "ground_state": {"method": "r²SCAN+rVV10", "program": "dft", "energy_above_hull_meV_per_atom": 10, "magnetic_order": "none"}, "notes_on_the_results": {"notes": ["By Löwdin's projections in the DFT code, Br1's p orbital along the axis of Vzz holds 1.56 electrons, and the two across it 1.94 each on average; Br2's p orbital along the axis of Vzz holds 1.59 electrons, and the two across it 1.93 each on average. These counts move charge from anions to cations, so they compare only between sites with like neighbours, and to about 0.03 electron. In our tests such counts followed large changes of a gradient, but not always those of about 10%.", "At Fr1, Fr2 and Sn, a coarser mesh of k-points may change the gradient by up to a quarter, or by 0.04 × 10²¹ V/m² where it is small.", "The remaining notes are on the crystal's structure and ground state.", "The ground state's bands, in r²SCAN+rVV10, touch or overlap only slightly, and that functional can close a real gap."]}, "run_times": {"this_property": ["r²SCAN+rVV10 single point with electric field gradients (14 atoms, 448 k-points): 46 s on 4 vCPUs (Intel Xeon).", "r²SCAN+rVV10 single point with electric field gradients on a coarser k-mesh as a check (14 atoms, 243 k-points): 50 s on 4 vCPUs (Intel Xeon).", "r²SCAN+rVV10 single point (14 atoms, 100 k-points): 67 s on 4 vCPUs (Intel Xeon).", "Together these used 11 vCPU-minutes."]}}